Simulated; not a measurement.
{"formula": "YbSnBr4", "space_group": "P2/m", "property": "relaxed structure and formation energy", "method": {"name": "r²SCAN+rVV10", "program": "our DFT code", "known_error": "On layered crystals in our tests, it missed measured formation enthalpies by 0.08 eV per atom and volumes by 1.9% on average. Its competing phases and elements may have used any of our builds. Put on one zero, their energies agreed within 0.13 meV per atom in nine of ten, but about one magnetic run in fifty ended in another state."}, "notes": ["The values with spin–orbit coupling rest on a further run, with no atom moved. All the others leave it out. In our tests on six compounds, our DFT code and VASP differed by 0.01 eV per atom on average in the coupling's effect on the formation energy.", "The hull is built from a list of measured and predicted phases of these elements, in the same method. Most of those were relaxed by a learned potential and then loosely by DFT, which in a few left the potential's cell as it was.", "A label such as Br1 counts that element's sites, in the structure's order.", "The formation energy is relative to fcc Yb, grey Sn and solid Br₂.", "Our list of phases has no other structure of this formula, so none was compared.", "r²SCAN binds trivalent Yb too weakly, by about 0.6 eV for each Yb atom beyond its usual error, and divalent YbCl₂ by 0.4, in our tests against measurement.", "Its two gaps alone don't show whether spin–orbit coupling has inverted the bands.", "With spin–orbit coupling a gap in r²SCAN+rVV10 is usually too narrow, unless the bands are inverted, so it needn't be nearer the real one than the gap without."], "caution": "Some of these results are doubtful; see the notes after them.", "values": {"formation_energy_eV_per_atom": -1.488, "energy_above_hull_meV_per_atom": 52, "cohesive_energy_eV_per_atom": 3.43, "band_gap_eV": 0.34, "gap_is_direct": true, "least_direct_gap_eV": 0.34, "density_g_per_cm3": 5.18, "volume_Å3_per_atom": 32.64, "magnetic_order": "none", "formation_energy_with_spin_orbit_eV_per_atom": -1.464, "band_gap_with_spin_orbit_eV": 0.08, "least_direct_gap_with_spin_orbit_eV": 0.08, "dimensions_of_bonding": 2, "is_polar": false, "nearest_neighbours_Å": {"Yb–Br": 2.88, "Sn–Br": 2.99}, "neighbours": {"Yb": "6 Br (2 at 2.88 and 4 at 2.89 Å) [YbBr₆ octahedron, angles 86 to 94°]", "Sn": "6 Br at 2.99 Å [SnBr₆ octahedron, angles 85 to 95°]", "Br1": "1 Yb at 2.88 Å and 2 Sn at 2.99 Å", "Br2": "2 Yb at 2.89 Å and 1 Sn at 2.99 Å"}, "lowest_mixture_of_other_formulas": [{"formula": "Yb2Br5", "space_group": "P2_1/m", "share_of_atoms": 0.583, "formation_energy_eV_per_atom": -2.104, "structure_is_by_analogy": true}, {"formula": "SnBr2", "space_group": "Pnma", "share_of_atoms": 0.375, "formation_energy_eV_per_atom": -0.832, "structure_is_from": "the Materials Project"}, {"formula": "Sn", "share_of_atoms": 0.042}], "energy_above_that_mixture_meV_per_atom": 52}, "structure": {"cell": {"a": 6.269, "b": 4.216, "c": 7.411, "beta": 90.63}, "sites": [["Yb", "1a", 0, 0, 0], ["Sn", "1f", 0, 0.5, 0.5], ["Br", "2m", 0.262, 0, 0.3213], ["Br", "2n", 0.2535, 0.5, 0.8446]], "relaxed_in": "r²SCAN+rVV10", "before_relaxation": {"source": "a calculated one from the Open Quantum Materials Database", "space_group": "P2/m", "cell": {"a": 6.984, "b": 4.296, "c": 7.526, "beta": 90.86}, "sites": [["Yb", "1a", 0, 0, 0], ["Sn", "1f", 0, 0.5, 0.5], ["Br", "2m", 0.2312, 0, 0.3229], ["Br", "2n", 0.2231, 0.5, 0.8452]]}}, "notes_on_the_results": {"notes": ["DFT reaches this structure both by itself and after a learned potential has taken the relaxation's first steps. No distortion of lower symmetry was looked for, except any that an order of spins or orbitals brings, so the crystal may be unstable against one.", "With a gap as narrow as this crystal's, r²SCAN+rVV10 can put the wrong valley lowest, as it does in Ge.", "Through its 6 Br, Yb shares edges with 2 Yb and 4 Sn. Through its 6 Br, Sn shares edges with 4 Yb and 2 Sn.", "The strongest bonds, judged by their lengths, form layers, and the shortest contact between those is Br–Br at 3.83 Å.", "No moments survive from a start with parallel spins.", "The band gap is direct, at a point near k = (0.33, 0, 0). The valence bands are as high at Γ, to within 0.01 eV. r²SCAN puts ytterbium's filled 4f states too high, so the real gap may be much wider than r²SCAN's. Here k is in the reciprocal axes of the conventional cell."]}, "run_times": {"relaxation_and_ground_state": ["The learned potential PET-MAD, first guess at the structure, which DFT may not use (6 atoms): 24 s on 4 vCPUs (Intel Xeon).", "Our DFT code, r²SCAN+rVV10 single point, 7 runs (6 atoms): from 12 s (60 k-points, light settings) to 32 s (256 k-points) on 4 vCPUs (Intel Xeon), summing to 2.2 min.", "Our DFT code, r²SCAN+rVV10 relaxation, 2 runs (6 atoms): 6 s (200 k-points, 2 steps) and 9 s (90 k-points, 7 steps) on 16 vCPUs (Intel Xeon).", "Our DFT code, r²SCAN+rVV10 relaxation, 2 runs (6 atoms, 48 k-points): 15 s (5 steps) and 23 s (4 steps) on 4 vCPUs (Intel Xeon).", "Our DFT code, r²SCAN+rVV10 single point with band energies (6 atoms, 120 k-points, bands at 192 k-points): 9 s on 16 vCPUs (Intel Xeon).", "Our DFT code, r²SCAN+rVV10 single point with band energies (6 atoms, 120 k-points, bands at 21 k-points): 20 s on 4 vCPUs (Intel Xeon).", "Our DFT code, r²SCAN+rVV10+SOC single point with band energies, 2 runs (6 atoms, 60 k-points): 14 s (bands at 14 k-points) and 14 s (with a search for the band edges over many further k-points) on 16 vCPUs (Intel Xeon).", "Together these used 28 vCPU-minutes."]}}